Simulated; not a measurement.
{"material": "amorphous Al₇₈Si₁₇Sr₅ oxide", "family": "silicate glasses and oxynitrides", "design": {"base": "Al", "second": "Si", "second_percent": 17, "third": "Sr", "third_percent": 5, "fourth": null, "fourth_percent": 0, "nitrogen": 0}, "nominal_atomic_percent": {"Al": 30.47, "O": 60.94, "Si": 6.64, "Sr": 1.95}, "method": "One cell of this glass, which learned potentials quenched from the melt and DFT then relaxed. One cell's values scatter about the glass's. Springs kept the hot anions from pairing. So fast a quench leaves more disorder than a real glass has, and the composition may really crystallise or unmix. VASP then calculated the cells in r²SCAN+rVV10 at one k-point, without spin. A learned potential proposes how the ions follow a strain or a field, and directions in which it slides are pinned. That can leave one cell's modulus a fifth too high. The moduli are Voigt's averages, an upper bound. Neighbours are counted within 1.32 times the cation's usual distance to its three nearest anions, and their means are over the cations. The mean bond length averages each kind of bond's median. The formation energy is from the elements' crystals and molecules, with no correction. The electrons' responses are plain r²SCAN's. The spectrum is of independent electrons on a finer mesh, with the empty bands raised by HSE06's shift. Tauc's line is fitted where α is 30,000 to 200,000 per cm, and no gap is given where it ends well below the cells' lowest transitions. The index is at 633 nm, from ε∞ in a finite field, with that spectrum's dispersion.", "check_against_measurements": {"summary": "Against measurements on dense films and bulk glasses of oxides and oxynitrides, this method's mean error, and its root-mean-square error in a change, were: density 1% low and 5% (45 cases); Young's modulus 18% low and 21% (29 cases); index 1% high and 3% (34 cases); dielectric constant κ 3% low and 37% (76 cases); Tauc gap 13% low and 23% (31 cases, and 1 with no value). Over amorphous materials of all sorts, they were 1% high and 2% for 50 bond lengths, and 1% high and 13% for 53 coordination numbers. No formation energy or thermal conductivity was compared.", "properties": {"density": {"bar": "met", "least_change_taken_as_resolved": "12%"}, "Young's modulus": {"bar": "missed, with an error in a change of 21% (23% among films), against a bar of 11% and 64% for predicting no change", "least_change_taken_as_resolved": "26%"}, "refractive index": {"bar": "missed, with an error in a change of 4.1% among films, against a bar of 3.5% and 19% for predicting no change", "least_change_taken_as_resolved": "7%"}, "dielectric constant κ": {"bar": "missed, with an error in a change of 37% (45% among films), against a bar of 15% and 90% for predicting no change", "least_change_taken_as_resolved": "45%"}, "Tauc gap": {"bar": "missed, with an error in a change of 23%, against a bar of 9% and 39% for predicting no change", "least_change_taken_as_resolved": "26%"}, "mean bond length": {"bar": "missed, with an error in a change of 2.7% among films, against a bar of 2% and 22% for predicting no change", "least_change_taken_as_resolved": "4%"}, "mean coordination number": {"bar": "missed, with an error in a change of 13% (15% among films), against a bar of 10% and 69% for predicting no change", "least_change_taken_as_resolved": "17%"}}}, "atoms_in_the_cell": {"Al": 30, "O": 59, "Si": 6, "Sr": 2}, "density_g_per_cm3": 3.02, "youngs_modulus_gpa": 119.462, "mean_coordination": 4.553, "mean_bond_length_angstrom": 1.842, "formation_energy_ev_per_atom": -3.189, "static_dielectric_constant": 7.859, "refractive_index": 1.626, "tauc_gap_ev": 5.858, "bulk_modulus_gpa": 101.562, "shear_modulus_gpa": 45.807, "electronic_dielectric_constant": 2.606, "hse06_gap_between_levels_at_gamma_ev": 5.781, "failures": [], "structure_from_the_learned_potential": {"cubic_cell_side_angstrom": 10.503, "positions_angstrom": {"Al": [[9.876, 6.589, 7.24], [8.422, 2.932, 8.628], [3.38, 5.072, 0.152], [7.832, 8.007, 0.457], [7.801, 3.428, 0.854], [4.164, 9.731, 9.332], [6.46, 5.56, 9.353], [6.812, 9.507, 5.514], [5.064, 1.574, 7.242], [0.191, 1.529, 9.565], [9.032, 5.775, 2.063], [4.691, 2.933, 1.764], [8.691, 4.195, 5.664], [6.495, 8.695, 8.414], [7.815, 0.788, 7.27], [4.156, 6.084, 4.66], [2.853, 7.089, 2.525], [3.491, 2.337, 9.4], [7.065, 9.681, 2.967], [9.432, 9.728, 8.94], [0.842, 8.655, 6.922], [1.822, 0.1, 0.348], [4.361, 4.764, 7.457], [6.785, 6.434, 6.306], [8.769, 0.553, 1.036], [0.714, 6.114, 4.54], [4.315, 0.631, 4.277], [6.319, 7.262, 3.231], [6.186, 1.175, 9.92], [3.883, 3.234, 4.592]], "O": [[1.96, 1.659, 9.984], [7.907, 9.707, 8.123], [1.395, 3.298, 7.131], [0.355, 5.6, 8.279], [7.562, 3.902, 4.396], [4.526, 7.155, 3.134], [7.37, 8.404, 4.186], [10.432, 1.925, 5.214], [4.694, 8.372, 8.318], [4.369, 1.838, 5.627], [0.534, 10.139, 9.641], [4.011, 7.353, 5.925], [2.288, 8.409, 7.779], [5.797, 10.236, 4.087], [9.195, 4.09, 1.614], [0.387, 10.255, 6.586], [2.385, 6.081, 3.971], [3.966, 4.623, 5.767], [10.108, 6.188, 3.29], [6.439, 3.484, 1.991], [5.894, 9.945, 9.78], [4.815, 2.026, 0.165], [0.197, 10.081, 4.003], [1.756, 8.444, 2.58], [4.855, 4.404, 3.514], [2.996, 9.402, 0.019], [8.478, 5.835, 6.468], [9.138, 6.909, 0.756], [6.033, 5.461, 7.598], [7.034, 7.298, 9.496], [4.378, 3.126, 8.046], [10.273, 3.266, 9.168], [10.172, 1.481, 0.733], [10.029, 8.146, 8.123], [8.459, 3.015, 6.894], [3.241, 3.771, 1.317], [4.217, 1.979, 3.156], [2.315, 4.124, 9.439], [7.648, 4.206, 9.706], [6.718, 8.39, 1.783], [6.112, 6.089, 4.729], [8.487, 0.139, 5.644], [6.71, 8.116, 6.686], [5.044, 5.184, 10.223], [4.016, 0.773, 8.478], [8.2, 0.349, 2.604], [8.689, 9.531, 0.094], [3.38, 6.057, 8.136], [0.444, 7.212, 5.929], [2.091, 3.135, 4.472], [6.163, 0.252, 6.638], [7.617, 1.735, 0.298], [6.734, 1.877, 8.359], [2.593, 6.4, 0.939], [2.862, 10.189, 4.308], [10.492, 4.49, 5.306], [9.256, 1.145, 8.521], [1.724, 0.48, 2.045], [7.21, 5.827, 2.542]], "Si": [[0.987, 4.142, 8.494], [0.937, 3.145, 5.575], [1.671, 9.905, 3.266], [6.505, 4.536, 3.37], [10.098, 0.324, 5.304], [3.584, 7.501, 7.448]], "Sr": [[0.969, 7.594, 10.231], [1.036, 2.974, 2.073]]}}, "structure_relaxed_by_dft": {"cubic_cell_side_angstrom": 10.487, "positions_angstrom": {"Al": [[9.857, 6.579, 7.231], [8.402, 2.912, 8.63], [3.374, 5.062, 0.16], [7.814, 8.006, 0.449], [7.789, 3.435, 0.852], [4.167, 9.701, 9.332], [6.454, 5.557, 9.334], [6.794, 9.485, 5.506], [5.048, 1.568, 7.24], [0.2, 1.522, 9.546], [9.021, 5.771, 2.059], [4.689, 2.929, 1.778], [8.685, 4.175, 5.665], [6.49, 8.681, 8.389], [7.795, 0.792, 7.249], [4.152, 6.069, 4.648], [2.85, 7.08, 2.521], [3.497, 2.334, 9.406], [7.033, 9.675, 2.958], [9.42, 9.719, 8.915], [0.834, 8.647, 6.911], [1.824, 0.097, 0.352], [4.349, 4.752, 7.453], [6.774, 6.412, 6.29], [8.757, 0.561, 1.034], [0.717, 6.108, 4.535], [4.295, 0.624, 4.288], [6.309, 7.251, 3.213], [6.18, 1.17, 9.909], [3.88, 3.227, 4.588]], "O": [[1.965, 1.658, 9.973], [7.898, 9.692, 8.092], [1.395, 3.284, 7.122], [0.354, 5.591, 8.263], [7.57, 3.888, 4.386], [4.521, 7.137, 3.119], [7.358, 8.391, 4.17], [10.403, 1.932, 5.194], [4.695, 8.359, 8.299], [4.355, 1.835, 5.63], [0.543, 10.123, 9.619], [4.021, 7.345, 5.901], [2.292, 8.417, 7.746], [5.765, 10.201, 4.085], [9.188, 4.088, 1.61], [0.364, 10.241, 6.567], [2.386, 6.07, 3.967], [3.967, 4.614, 5.76], [10.108, 6.184, 3.275], [6.433, 3.479, 1.992], [5.898, 9.923, 9.771], [4.821, 2.017, 0.185], [0.177, 10.071, 3.975], [1.747, 8.43, 2.58], [4.844, 4.387, 3.503], [2.996, 9.376, 0.033], [8.464, 5.819, 6.457], [9.119, 6.905, 0.751], [6.018, 5.452, 7.586], [7.028, 7.287, 9.474], [4.37, 3.119, 8.047], [10.259, 3.258, 9.159], [10.171, 1.471, 0.736], [10.013, 8.132, 8.113], [8.443, 2.996, 6.893], [3.239, 3.755, 1.314], [4.216, 1.966, 3.162], [2.315, 4.122, 9.432], [7.636, 4.207, 9.686], [6.699, 8.38, 1.773], [6.11, 6.058, 4.707], [8.454, 0.148, 5.618], [6.699, 8.092, 6.669], [5.034, 5.183, 10.201], [4.017, 0.763, 8.485], [8.152, 0.374, 2.591], [8.681, 9.523, 0.091], [3.364, 6.052, 8.107], [0.442, 7.201, 5.92], [2.092, 3.135, 4.461], [6.139, 0.243, 6.632], [7.627, 1.752, 0.269], [6.717, 1.869, 8.346], [2.577, 6.382, 0.944], [2.838, 10.17, 4.33], [10.48, 4.492, 5.306], [9.241, 1.139, 8.512], [1.744, 0.488, 2.048], [7.206, 5.818, 2.53]], "Si": [[0.99, 4.136, 8.486], [0.936, 3.141, 5.564], [1.664, 9.894, 3.263], [6.5, 4.532, 3.377], [10.063, 0.328, 5.28], [3.582, 7.498, 7.423]], "Sr": [[0.938, 7.578, 10.244], [1.03, 2.981, 2.064]]}}, "run_times": ["melt and quench on the learned potential PET-MAD-S 1.6, 5 runs (97 to 100 atoms): 2,886 to 4,397 s each on 4 vCPUs (AMD EPYC, Intel Xeon).", "r²SCAN+rVV10 relaxation in VASP, 6 runs (97 to 100 atoms): 166 to 388 s each on 16 vCPUs (AMD EPYC, Intel Xeon).", "r²SCAN response to a field in VASP, 4 runs (97 to 100 atoms): 463 to 1,135 s each on 16 vCPUs (AMD EPYC, Intel Xeon).", "r²SCAN+rVV10 force constants in VASP, 4 runs (97 to 100 atoms): 259 to 610 s each on 16 vCPUs (AMD EPYC, Intel Xeon).", "r²SCAN+rVV10 elastic constants in VASP, 6 runs (97 to 100 atoms): 527 to 961 s each on 16 vCPUs (AMD EPYC, Intel Xeon).", "HSE06 levels in VASP, 4 runs (97 to 100 atoms): 81 to 149 s each on 16 vCPUs (AMD EPYC, Intel Xeon).", "r²SCAN optical spectrum in VASP, 4 runs (97 to 100 atoms): 346 to 411 s each on 16 vCPUs (AMD EPYC, Intel Xeon).", "melt and quench on the learned potential PET-MAD-S 1.6 (with VASP's single points, to correct its pressure) (97 atoms): 4,998 s on 4 vCPUs (AMD EPYC)."]}